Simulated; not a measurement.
{"formula": "Tl2SrCaBr6", "space_group": "R3", "property": "Bader charges", "method": {"name": "r²SCAN+rVV10, with Bader's analysis of the density", "program": "our DFT code", "known_error": "In our tests on over 100 crystals, our DFT code's and VASP's mean charges of an element differed by 0.01 e in the median, and by about 0.3 e at most, in perchlorates, where our DFT code's match a calculation with all the electrons."}, "notes": ["A Bader charge is not an oxidation state: in a salt it's usually smaller, and in an alloy it also counts how the atoms share the space.", "Our own script averages the atoms' charges, and gives any maximum of the density on a bond between two like atoms of a non-metal or metalloid to those atoms.", "The values leave out spin–orbit coupling.", "The remaining notes are on the crystal's structure and ground state.", "Without spin–orbit coupling, the gap in r²SCAN+rVV10 of a halide of Tl or Pb is typically about 10% too narrow.", "With spin–orbit coupling a gap in r²SCAN+rVV10 is usually too narrow, so it needn't be nearer the real one than the gap without."], "values": {"mean_charges_e": {"Tl": 0.71, "Sr": 1.59, "Ca": 1.57, "Br": -0.76}, "mean_basin_volumes_Å3": {"Tl": 35.3, "Sr": 19.3, "Ca": 13.7, "Br": 42.4}}, "structure": {"cell": {"a": 7.999, "c": 19.481}, "sites": [["Tl", "3a", 0, 0, 0], ["Tl", "3a", 0, 0, 0.4986], ["Sr", "3a", 0, 0, 0.2198], ["Ca", "3a", 0, 0, 0.7184], ["Br", "9b", 0.0719, 0.339, 0.7918], ["Br", "9b", 0.0789, 0.7193, 0.2939]], "relaxed_in": "r²SCAN+rVV10", "starting_structure": "a calculated one from the Alexandria database"}, "ground_state": {"method": "r²SCAN+rVV10", "program": "our DFT code", "energy_above_hull_meV_per_atom": 52, "magnetic_order": "none"}, "run_times": {"this_property": ["Our DFT code, r²SCAN+rVV10 single point with Bader charges (10 atoms, 5×5×5 k-mesh): 28 s on 4 vCPUs (AMD EPYC)."]}}